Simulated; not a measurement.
{"film": "amorphous In–Ga oxide (In:Ga = 1:5)", "defect": "one H in an oxygen vacancy", "method": "Plane-wave PAW DFT in VASP 6.6.1, with the potentials In_d, Ga_d_GW, Zn, O and H, at 450 eV, in a periodic amorphous cell of about 72 metal atoms, made self-consistent at the one k-point (¼, ¼, ¼). Each run begins with a rough one in PBEsol, which in a charged cell gives a BRMIX warning, as it starts from neutral atoms. Every run is a single point at a structure that r²SCAN relaxed in our DFT code, in a cell that a learned potential had quenched. A defect's structure is a minimum from a search about one site. It needn't be the lowest there, nor its charge the stable one. The cell has one defect for about 100 O, and a uniform background cancels any charge. Its O are matched to the perfect film's by the least movement, which also names any vacant site, and a distance from the defect is from the nearest of that site and its H. r²SCAN and LAK are meta-GGAs, and HSE06 is a screened hybrid. A hyperfine coupling, as ESR or ENDOR sees it, is between the cell's one unpaired electron and a nucleus, with the atoms at rest, scalar relativity and no spin–orbit coupling. It has an isotropic (Fermi contact) part and a dipolar one, and its principal values include both. The core's polarisation is included for O, and left out for the metals. The nuclear g-factors are 5.586 for ¹H, −0.758 for ¹⁷O, 1.231 for ¹¹⁵In, 1.344 for ⁶⁹Ga and 0.350 for ⁶⁷Zn, from PySCF's table. An atom's spin is that within its own sphere, so the atoms' spins add up to less than one, and H's small sphere holds only about 37% of a neutral H atom's. The spread is the share of the atoms over which the spin lies, by the participation ratio of their spins' sizes. The pattern's standard deviation is that in field of all the ESR lines together, resolved splittings included, from the couplings of all the cell's In, Ga and H, taken as those isotopes, over all directions, at a g of 2 and in a much greater field. It isn't one line's width, and where one nucleus gives most of it, ESR may see separate lines. In, Ga and Zn count as bonded to O within 2.65, 2.35 and 2.5 Å, and to H within 2.45, 2.2 and 2.25, and H to O within 1.3.", "film's_making": "The film is modelled by 8 cubic, periodic and stoichiometric cells of 180 atoms, with no surface and no hydrogen of their own. A learned potential cooled each from a melt, at 10 K/ps from 1,900 to 700 K, at no pressure. r²SCAN relaxed the cells to zero pressure, though a cube keeps a shear stress of about 1 GPa, and aged them: it put a vacancy (neutral, and +2) or a proton at each O, or a hydride beside each metal atom, relaxed, undid that and relaxed again, and kept any form that was over 0.04 eV lower with no O–O or metal–metal bond. A wider search can still find lower ones. A sputtered or ALD film isn't made so, and its structure may differ.", "known_errors": "Such a form is almost never the stable one, and many sites have none. Of about 2,100, 99% lay over the mean of the two neighbouring charges in HSE06, and a neutral H atom by 1.7 to 3.2 eV. In eight small radicals in r²SCAN, each element's largest principal values were on average within 3% of those of PySCF with all electrons. In another, whose spin lies in a p orbital of O, r²SCAN's isotropic part there was 50% too large, and HSE06's 4%. At a Zn with spin in its d shell, the core's term that is left out can exceed the isotropic coupling. In six defects' cells in r²SCAN, four k-points moved the largest isotropic coupling by at most 3%, though in three the gap closed, so a larger cell, which wasn't tried, might not hold the electron so. LAK's and HSE06's values are at r²SCAN's structure, and would differ at their own. No second code has repeated a film.", "lab_check": "Against the largest principal values at ten nuclei, of interstitial Zn in ZnSe, H in CaF₂, muonium in MgO and the radicals ZnH, GaO and InO, HSE06's median miss was 5%, with eight within 30%, which passes our bars of 15% and three quarters. r²SCAN's was 5%, and LAK's 6%. But the only Ga and In among them, in GaO and InO, were 46 and 68% too small in HSE06, 30 and 44% in r²SCAN, and 10 and 12% in LAK. We found no measured coupling of a vacancy, or in a film.", "series": "Hyperfine couplings: single H atoms in oxygen vacancies in amorphous In–Ga oxide (In:Ga = 1:5)", "cell": {"name": "cell 3, site 167", "atoms_with_no_defect": "In12 Ga60 O108", "side_Å": 13.06, "film's_density_g/cm³": 5.5}, "charge": "0", "hydrogen_is": "H on metal", "metals_about_the_vacant_site_in_the_perfect_film": "Ga3", "atoms_within_4_Å_of_the_defect_or_described_below,_by_their_numbers_in_this_cell,_xyz_in_Å": "the vacant site: 0.54 0.15 -0.53; H 179: 0.00 0.00 0.00; Ga 42: 0.86 -0.99 0.87; O 158: 0.83 1.50 -1.51; Ga 52: -0.88 0.42 -1.47; Ga 35: 2.54 0.84 -1.03; O 89: 2.56 -0.20 0.68; O 169: -2.23 -1.12 0.39; O 124: -0.15 -1.02 2.45; O 175: -2.23 1.40 -0.60; O 149: -0.99 -1.32 -2.20; O 98: 0.57 -2.69 0.21; O 72: -0.23 2.52 1.23; O 141: 3.03 -0.75 -1.89; Ga 32: -2.04 -0.73 2.15; Ga 25: -2.02 2.27 1.05; O 93: -1.12 1.38 -3.08; O 166: 2.82 2.49 -0.04; O 135: 0.99 -0.19 -3.83; Ga 65: -0.20 -3.07 -1.52; Ga 17: 0.20 2.71 -2.93; In 2: 1.01 3.63 -0.06; O 96: 1.29 -2.73 -2.67; O 102: -2.75 1.02 2.22; Ga 69: 2.37 -1.39 -3.50; Ga 28: -0.56 -1.14 -4.01; Ga 48: -2.84 -2.77 -0.01; In 0: 0.04 3.83 -5.84; In 8: 3.48 2.55 1.97; O 171: 0.00 5.48 -0.40", "about_this_form": ["In r²SCAN this form's highest filled level lies over the conduction edge or within 0.3 eV of it, so in a larger cell the band may take its electrons."], "electrons": "one more than O²⁻, OH⁻, H⁻ and H₂ need", "spin's_spread": {"r²SCAN": 0.048, "LAK": 0.045, "HSE06": 0.039}, "atom_with_the_most_spin_in_its_sphere": {"r²SCAN": "In 2", "LAK": "In 2", "HSE06": "In 2"}, "nuclei,_which_are_any_H_and_the_atoms_with_the_most_spin_or_contact_density": [{"nucleus": "¹H of atom 179", "neighbours_(and_how_many_O_each_metal_has)": "Ga at 1.57 Å (3 O), Ga at 1.76 Å (4 O); nearest O at 2.29 and 2.52 Å", "spin_in_s,_p_and_d": {"r²SCAN": "0.004 0.000 0.000", "LAK": "0.003 0.000 0.000", "HSE06": "0.003 0.000 0.000"}, "isotropic_coupling_MHz": {"r²SCAN": 15.2, "LAK": 14.0, "HSE06": 12.0}, "principal_values_MHz": {"r²SCAN": [13.8, 14.0, 17.8], "LAK": [12.5, 12.7, 16.7], "HSE06": [10.5, 10.7, 14.7]}}, {"nucleus": "¹¹⁵In of atom 2", "neighbours": "O at 2.10, 2.13, 2.14, 2.24 and 2.58 Å; nearest metal Ga at 3.12 Å", "from_the_defect_Å": 3.55, "in_the_perfect_film": "O at 2.11, 2.14, 2.14, 2.18, 2.22 and 2.23 Å; nearest metal Ga at 3.15 Å", "moved_from_there_Å": 0.27, "spin_in_s,_p_and_d": {"r²SCAN": "0.107 0.050 0.006", "LAK": "0.112 0.055 0.004", "HSE06": "0.128 0.052 0.008"}, "isotropic_coupling_MHz": {"r²SCAN": 3381, "LAK": 3289, "HSE06": 3681}, "principal_values_MHz": {"r²SCAN": [3328, 3330, 3486], "LAK": [3230, 3232, 3405], "HSE06": [3622, 3623, 3797]}}, {"nucleus": "¹⁷O of atom 158", "neighbours_(and_how_many_O_each_metal_has)": "Ga at 1.89 Å (5 O), Ga at 1.96 Å (4 O), Ga at 2.02 Å (4 O), In at 2.58 Å (5 O); H at 2.29 Å", "from_the_defect_Å": 1.7, "in_the_perfect_film": "Ga at 1.78 Å (4 O), Ga at 1.98 Å (5 O), In at 2.11 Å (6 O)", "moved_from_there_Å": 1.1, "spin_in_s,_p_and_d": {"r²SCAN": "0.014 0.081 0.000", "LAK": "0.014 0.086 0.000", "HSE06": "0.015 0.080 0.000"}, "isotropic_coupling_MHz": {"r²SCAN": -130, "LAK": -134, "HSE06": -135}, "principal_values_MHz": {"r²SCAN": [-113, -114, -162], "LAK": [-118, -119, -166], "HSE06": [-117, -118, -168]}}, {"nucleus": "⁶⁹Ga of atom 17", "neighbours": "O at 1.87, 1.87, 1.88 and 1.96 Å; nearest metal Ga at 2.92 Å", "from_the_defect_Å": 3.53, "in_the_perfect_film": "O at 1.78, 1.84, 1.87 and 1.87 Å; nearest metal Ga at 3.00 Å", "moved_from_there_Å": 0.22, "spin_in_s,_p_and_d": {"r²SCAN": "0.034 0.033 0.010", "LAK": "0.034 0.032 0.010", "HSE06": "0.033 0.033 0.011"}, "isotropic_coupling_MHz": {"r²SCAN": 664, "LAK": 671, "HSE06": 633}, "principal_values_MHz": {"r²SCAN": [639, 642, 711], "LAK": [643, 646, 725], "HSE06": [608, 611, 681]}}, {"nucleus": "¹⁷O of atom 171", "neighbours_(and_how_many_O_each_metal_has)": "Ga at 1.84 Å (4 O), Ga at 1.86 Å (4 O), In at 2.13 Å (5 O)", "from_the_defect_Å": 5.37, "in_the_perfect_film": "Ga at 1.85 Å (4 O), Ga at 1.87 Å (4 O), In at 2.14 Å (6 O)", "moved_from_there_Å": 0.09, "spin_in_s,_p_and_d": {"r²SCAN": "0.013 0.044 0.000", "LAK": "0.013 0.049 0.000", "HSE06": "0.014 0.044 0.000"}, "isotropic_coupling_MHz": {"r²SCAN": -122, "LAK": -122, "HSE06": -130}, "principal_values_MHz": {"r²SCAN": [-114, -114, -139], "LAK": [-113, -114, -139], "HSE06": [-121, -121, -149]}}, {"nucleus": "¹¹⁵In of atom 0", "neighbours": "O at 2.09, 2.12, 2.18, 2.23 and 2.28 Å; nearest metal Ga at 3.13 Å", "from_the_defect_Å": 6.49, "in_the_perfect_film": "O at 2.08, 2.13, 2.18, 2.19, 2.33 and 2.65 Å; nearest metal Ga at 3.11 Å", "moved_from_there_Å": 0.14, "spin_in_s,_p_and_d": {"r²SCAN": "0.007 0.001 0.001", "LAK": "0.006 0.000 0.000", "HSE06": "0.006 0.001 0.000"}, "isotropic_coupling_MHz": {"r²SCAN": 210, "LAK": 171, "HSE06": 159}, "principal_values_MHz": {"r²SCAN": [209, 209, 212], "LAK": [170, 170, 173], "HSE06": [158, 158, 161]}}, {"nucleus": "¹¹⁵In of atom 8", "neighbours": "O at 2.10, 2.12, 2.18, 2.20, 2.26 and 2.38 Å; nearest metal Ga at 2.95 Å", "from_the_defect_Å": 4.54, "in_the_perfect_film": "O at 2.05, 2.09, 2.18, 2.20, 2.21 and 2.55 Å; nearest metal Ga at 2.94 Å", "moved_from_there_Å": 0.19, "spin_in_s,_p_and_d": {"r²SCAN": "0.003 0.001 0.000", "LAK": "0.003 0.000 0.000", "HSE06": "0.003 0.001 0.000"}, "isotropic_coupling_MHz": {"r²SCAN": 104, "LAK": 81, "HSE06": 87}, "principal_values_MHz": {"r²SCAN": [104, 104, 106], "LAK": [80, 80, 82], "HSE06": [86, 86, 88]}}], "ESR_pattern's_standard_deviation_mT": {"whole": {"r²SCAN": 349.1, "LAK": 339.4, "HSE06": 379.2}, "without_the_nucleus_that_adds_most": {"r²SCAN": 38.1, "LAK": 34.6, "HSE06": 32.9}}, "run_times": ["r²SCAN single point with spin, and hyperfine couplings, in VASP (180 atoms): 1,824 s on 16 vCPUs (AMD EPYC).", "LAK single point with spin, and hyperfine couplings, in VASP (180 atoms): 2,848 s on 16 vCPUs (AMD EPYC).", "HSE06 single point with spin, and hyperfine couplings, in VASP (180 atoms): 5,464 s on 32 vCPUs (AMD EPYC)."]}